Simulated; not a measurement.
{"property": "XPS core-level shifts at a defect", "host": "Hf₀.₅Zr₀.₅O₂ in hafnia's polar orthorhombic form, with Hf and Zr in alternate (001) planes", "formula": "HfZrO4", "space_group": "Pc", "defect": "Al on a site of Zr next to Ti on a site of Hf", "symbol": "Al_Zr–Ti_Hf(-1)", "charge": -1, "series": ["Core-level shifts of Al in Hf₀.₅Zr₀.₅O₂ in hafnia's polar orthorhombic form, with Hf and Zr in alternate (001) planes", "Core-level shifts of Ti in Hf₀.₅Zr₀.₅O₂ in hafnia's polar orthorhombic form, with Hf and Zr in alternate (001) planes", "Core-level shifts of the host's atoms around a guest on a site of Zr next to Ti on a site of Hf in Hf₀.₅Zr₀.₅O₂ in hafnia's polar orthorhombic form, with Hf and Zr in alternate (001) planes"], "method": "Every value is calculated by DFT, and not measured, in the plane-wave PAW program VASP 6.6.1. The cell has 144 sites, on a lattice from r²SCAN in our DFT code, with one mean-value k-point, a cutoff of 410 eV and the PAW files Al_GW, Hf_sv_GW, O, Ti_sv and Zr_sv. The start is the lowest state of this charge in an earlier search of many sites, shapes and spins, in r²SCAN and HSE06. Its relaxation is in the meta-GGA r²SCAN, as a closed shell. That state's bonds, charges and core levels are used to choose at most three atoms, within 5.5 Å of the defect. On that structure, r²SCAN, the screened hybrid HSE06 and the GGA PBEsol give each one's binding energy as the difference of two total energies (ΔSCF), without and with a whole core hole. Its electron leaves the cell, the valence electrons relax, and the atoms and the other core electrons are held. The hole has no spin, and there is no spin–orbit coupling. Such an energy holds a constant of the PAW file, so only its shift is given, from a reference in the same supercell. Our own code aligns each cell with the perfect one by its far atoms' core levels, and takes out the potential of a charged defect's images, as Kumagai and Oba's point charges (Phys. Rev. B 89, 195205) in the crystal's calculated static permittivity. Bader charges are from critic2, with the smooth valence density summed in the whole density's basins, so they can differ from all-electron ones. The warm-ups start from neutral atoms' density, which in a charged cell draws a harmless warning from VASP's mixer (BRMIX).", "definitions": "A positive shift is to a higher binding energy. It's that between two peaks of one sample, with one Fermi level, in the limit of few defects. A defect that moves the Fermi level also moves all the peaks together, which isn't counted. A charged defect's own potential is counted, with no screening by free carriers or by a nearby defect of the other sign. The initial-state part is from the Kohn–Sham core level in the ground state, and the screening part is the rest, which is negative where the electrons screen the hole better than at the reference. The final state is the one that an SCF with a closed shell reached, and there are no satellites, widths or intensities. Few atoms lie beside a dilute defect, so a shift doesn't show that its peak could be seen. A small v is a vacancy.", "lab_check": "This method missed its lab check, whose mark was a mean miss of 25%. On 36 shifts of a host's atom with one or two known bonds changed, r²SCAN's mean miss was 0.63 eV, or 56% of the measured shifts' mean size (59% in HSE06 and 52% in PBEsol). Of the 34 that were measured at 0.3 eV or more, it gave 33 the right sign and 1 almost no shift, but it gave the smaller shift of Si–H in silicon the wrong sign. All are lines of O, C, Si, Ge or As, so no metal's line was checked, and none was measured at a lone defect in a bulk crystal. They are of the same bond at a surface, at an interface or in a film, where its strain, screening and charge differ. Our shift was too large in 13 of the 14 where our defect was charged (mostly O–H), and too small in 15 of the 22 where it was neutral. On 6 shifts between two forms of a guest, mostly in heavily doped or implanted samples, r²SCAN's mean miss was 2.55 eV (89%), with every sign right. Most of that miss is from two shifts in SiO₂ between forms of opposite charge, which it made about 2.5 times too large.", "known_error": "In our tests in r²SCAN, a cell about twice as large moved 35 shifts at 16 charged defects by a mean 0.02 eV (1.5% of their mean size) and at most 0.08, and 12 shifts at 6 neutral ones by a mean 0.04 eV (6%) and at most 0.15, at a deep defect in silicon. A cutoff of 600 eV with harder PAW files for the light elements moved 20 shifts by a mean 0.01 eV (0.7%). Like atoms' core levels in the perfect cells differ by up to 0.04 eV, and mostly by under 0.01, so a shift of under 0.1 eV means little. Searching 61 defects again, with three times the random moves, found a lower state at 7 of their 183 stable charges (4%).", "notes": ["In our tests on a few gas molecules, the frozen core of this PAW file for Al put two Al 2p shifts a mean 0.15 eV (12%) off all-electron ΔSCF's in PySCF."], "lines": [{"line": "Al 2p", "atom": "Al1", "which": "the defect's own Al", "neighbours_in_r²SCAN": "6 O at 1.91 to 2.10 Å", "Bader_charge_in_r²SCAN_e": 2.52, "against": "the line of Al_Hf(-1) in the same crystal", "shift_eV": {"r²SCAN": -0.07, "HSE06": -0.08, "PBEsol": -0.07}, "agreement_between_methods": "The three methods agree that it's within 0.1 eV of zero. They span 0.01 eV.", "parts_in_r²SCAN_eV": {"initial_state": -0.09, "screening": 0.02}, "alignment_and_images_included_in_r²SCAN_eV": -0.05, "reference_sites_in_r²SCAN": [{"neighbours": "6 O at 1.89 to 2.12 Å", "Bader_charge_e": 2.52}]}, {"line": "Ti 2p", "atom": "Ti2", "which": "the defect's own Ti", "neighbours_in_r²SCAN": "7 O at 1.89 to 2.62 Å", "Bader_charge_in_r²SCAN_e": 2.31, "against": "the line of Ti_Hf(0) in the same crystal", "shift_eV": {"r²SCAN": -0.39, "HSE06": -0.41, "PBEsol": -0.37}, "agreement_between_methods": "The three methods agree on the sign. They span 0.04 eV, or 10% of their mean size.", "parts_in_r²SCAN_eV": {"initial_state": -0.49, "screening": 0.1}, "alignment_and_images_included_in_r²SCAN_eV": -0.23, "reference_sites_in_r²SCAN": [{"neighbours": "7 O at 1.87 to 2.41 Å", "Bader_charge_e": 2.32}]}, {"line": "O 1s", "atom": "O4", "which": "the O whose bonds the defect changes most, or one of several such, which is on or near a site of its own, 1.9 Å from the nearest part of the defect", "neighbours_in_r²SCAN": "1 Ti at 1.89 Å, 1 Zr at 2.06 Å and 1 Hf at 2.17 Å", "Bader_charge_in_r²SCAN_e": -1.22, "against": "the line of O on the same kind of site in the perfect crystal", "shift_eV": {"r²SCAN": -0.72, "HSE06": -0.75, "PBEsol": -0.7}, "shift_from_the_mean_line_of_all_its_sites_eV": {"r²SCAN": -0.51, "HSE06": -0.52, "PBEsol": -0.48}, "agreement_between_methods": "The three methods agree on the sign. They span 0.05 eV, or 7% of their mean size.", "parts_in_r²SCAN_eV": {"initial_state": -0.49, "screening": -0.23}, "alignment_and_images_included_in_r²SCAN_eV": -0.27, "reference_sites_in_r²SCAN": [{"is_this_atom's": true, "share": 0.25, "neighbours": "2 Hf at 2.12 to 2.24 Å and 2 Zr at 2.15 to 2.26 Å", "Bader_charge_e": -1.34, "shift_from_the_mean_eV": 0.21}, {"share": 0.25, "neighbours": "2 Hf at 2.13 to 2.25 Å and 2 Zr at 2.13 to 2.26 Å", "Bader_charge_e": -1.34, "shift_from_the_mean_eV": 0.23}, {"share": 0.25, "neighbours": "2 Hf at 2.04 to 2.13 Å and 1 Zr at 2.17 Å", "Bader_charge_e": -1.32, "shift_from_the_mean_eV": -0.22}, {"share": 0.25, "neighbours": "2 Zr at 2.04 to 2.16 Å and 1 Hf at 2.13 Å", "Bader_charge_e": -1.32, "shift_from_the_mean_eV": -0.22}]}], "structure_in_r²SCAN": {"shape": "One Al lies on a 7-fold site of Zr, with 6 O at 1.91 to 2.10 Å. One Ti lies on a 7-fold site of Hf, with 7 O at 1.89 to 2.62 Å. Those two atoms are 4.20 Å apart.", "largest_force_eV_per_Å": 0.03, "triplet_above_the_closed_shell_at_this_structure_and_k_point_eV": 3.93, "nearest_and_most_shifted_atoms": {"columns": "atom, x, y and z (Å from the defect's middle), Bader charge (e), and initial-state shift (eV; Al 2p, Hf 4f, O 1s, Ti 2p and Zr 3d) from its own site in the perfect crystal, or for one of the defect's own atoms from its reference", "rows": ["Al1 -1.630 -0.039 1.321 +2.52 -0.09", "Ti2 1.630 0.040 -1.321 +2.31 -0.49", "O3 0.668 -1.420 -2.048 -1.26 +0.16", "O4 0.430 1.193 -0.416 -1.22 -0.49", "O5 -2.027 -0.939 2.954 -1.41 -0.31", "O6 -0.628 -1.447 0.510 -1.42 -0.40", "O7 2.070 -0.882 0.356 -1.27 +0.11", "O8 -3.194 -0.913 0.497 -1.39 -0.33", "O9 -0.168 0.986 2.224 -1.43 -0.37", "O10 -2.297 1.283 -0.046 -1.42 -0.55", "O11 2.501 1.382 -2.589 -1.31 -0.14", "O12 3.273 -0.940 -2.108 -1.30 -0.09", "O13 -2.716 1.383 2.428 -1.38 -0.24", "O14 2.901 1.420 -0.093 -1.30 -0.28", "O15 -0.196 1.201 -2.790 -1.30 -0.55", "Hf16 -3.763 0.089 3.707 +2.65 -0.17", "Zr17 1.207 2.376 1.083 +2.67 -0.34", "Hf18 -1.112 2.385 -1.370 +2.66 -0.41"]}, "references": {"Al_Hf(-1)": "One Al lies on a 7-fold site of Hf, with 6 O at 1.89 to 2.12 Å.", "Ti_Hf(0)": "One Ti lies on a 7-fold site of Hf, with 7 O at 1.87 to 2.41 Å."}, "primitive_cell_Å": ["0.0000 5.0511 0.0000", "-0.0077 0.0000 5.0781", "5.2654 0.0000 -0.0080"], "supercell_matrix": [[-2, 1, -1], [1, -2, -1], [-1, -2, 1]], "nearest_image_Å": 12.5}, "run_times": ["r²SCAN relaxation in VASP, with core levels and a triplet's single point, 3 runs (144 atoms): 996 to 2,182 s each on 16 vCPUs (AMD EPYC, Intel Xeon).", "r²SCAN relaxation of the perfect cell in VASP, with core levels (144 atoms): 748 s on 16 vCPUs (AMD EPYC).", "r²SCAN single point in VASP, and its Bader charges in critic2, 4 runs (144 atoms): 243 to 413 s each on 16 vCPUs (AMD EPYC, Intel Xeon).", "r²SCAN single points without a core hole and with each, in VASP, from a semilocal warm-up, 4 runs (144 atoms): 366 to 1,071 s each on 16 vCPUs (AMD EPYC, Intel Xeon).", "HSE06 single point without a core hole, in VASP, from a semilocal warm-up, 4 runs (144 atoms): 1,276 to 1,904 s each on 16 vCPUs (AMD EPYC).", "HSE06 single point with a core hole, in VASP, from a semilocal warm-up, 9 runs (144 atoms): 953 to 11,754 s each on 16 vCPUs (AMD EPYC, Intel Xeon).", "PBEsol single points without a core hole and with each, in VASP, from a semilocal warm-up, 4 runs (144 atoms): 247 to 727 s each on 16 vCPUs (AMD EPYC, Intel Xeon).", "PBEsol single point without a core hole, in VASP, from a semilocal warm-up (144 atoms): 122 s on 16 vCPUs (AMD EPYC)."]}